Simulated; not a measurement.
{"series": "Crystals in I4/mmm with 2 Ge, 2 Ru and 1 X in the primitive cell: Hall coefficients", "what_changes": "the element X, and at times its site or the structure's type", "about": "These values are gathered from the members' own records, and the series may have further members that aren't given here. A pair of members is compared in the methods that have both. The methods disagree on it if two put it in opposite orders, each by more than any stated margin, and it's otherwise too close to tell if one is within that margin. Signs are counted likewise. A percentage is null where the mean size is within the margin. Agreement between methods doesn't show that they're right.", "quantities": [{"quantity": "the mean weak-field Hall coefficient at 295 K, for equal mean free paths, in 1e-10 m³/C", "methods_and_checks": ["Plane-wave PAW DFT, on perfect crystals at zero pressure, some of which may really be disordered, or stable only at another pressure or temperature. The main method is r²SCAN. Every method takes the main one's 0 K lattice. The transport is semiclassical, and the scattering isn't calculated: all states are assumed to have equal paths. The mean is a third of the Hall tensor's trace, and is negative for electrons. Our Hall coefficients missed their lab check, which was fixed beforehand for equal paths. In 15 nonmagnetic compounds at room temperature, two of them silicides and none an aluminide, the main method's differed from the measured ones by a median 59%, with one sign wrong, and 5 of 14 elements' signs were wrong too. For equal times the compounds' differed by 57%, with no sign wrong. With the phonons' own scattering they differed by 39%, with no sign wrong, in the 14 that gave a value. Most of the measurements are of films or were read off figures, and three doubtful ones were left out. Other studies of three of our worst misses, which we looked for only afterwards, differ from those used by up to tenfold and lie nearer to ours, so these figures may overstate our errors up to twofold."], "members": [{"member": "CaRu2Ge2 (I4/mmm)", "note": "In r²SCAN its ρλ differs 2.1-fold between directions, so a polycrystal's Hall coefficient can lie far from this mean.", "r²SCAN": -7.74, "PBEsol": -6.09, "LAK": -8.33, "HSE06": -9.34, "r²SCAN with spin–orbit coupling": -7.93}, {"member": "SrRu2Ge2 (I4/mmm)", "note": "The mean Hall coefficient's sign depends on the scattering: r²SCAN's for equal paths is the opposite of that for equal times, and so may be wrong.", "r²SCAN": -3.84, "PBEsol": -3.53, "LAK": -3.52, "HSE06": -2.31, "r²SCAN with spin–orbit coupling": -4.54}, {"member": "YRu2Ge2 (I4/mmm)", "r²SCAN": 1.98, "PBEsol": 1.64, "LAK": 1.81, "HSE06": 1.71, "r²SCAN with spin–orbit coupling": 2.0}, {"member": "LaRu2Ge2 (I4/mmm)", "note": "In r²SCAN its ρλ differs 2.5-fold between directions, so a polycrystal's Hall coefficient can lie far from this mean.", "r²SCAN": 2.71, "PBEsol": 2.71, "LAK": 2.37, "HSE06": 2.29, "r²SCAN with spin–orbit coupling": 2.77}], "agreement": {"margin": 0.05, "all methods": {"on_each_member's_sign": {"agree": 4, "disagree": 0}, "on_each_pair's_order": {"agree": 6, "disagree": 0}}, "PBEsol against r²SCAN": {"on_each_member's_sign": {"agree": 4, "disagree": 0}, "on_each_pair's_order": {"agree": 6, "disagree": 0}, "mean_difference": 0.405, "mean_absolute_difference_as_percent_of_the_mean_size": 14.1, "mean_absolute_difference_in_changes_between_members_as_percent_of_their_mean_size": 16.9}, "LAK against r²SCAN": {"on_each_member's_sign": {"agree": 4, "disagree": 0}, "on_each_pair's_order": {"agree": 6, "disagree": 0}, "mean_difference": -0.195, "mean_absolute_difference_as_percent_of_the_mean_size": 8.7, "mean_absolute_difference_in_changes_between_members_as_percent_of_their_mean_size": 7.8}, "HSE06 against r²SCAN": {"on_each_member's_sign": {"agree": 4, "disagree": 0}, "on_each_pair's_order": {"agree": 6, "disagree": 0}, "mean_difference": -0.19, "mean_absolute_difference_as_percent_of_the_mean_size": 23.5, "mean_absolute_difference_in_changes_between_members_as_percent_of_their_mean_size": 25.7}, "r²SCAN with spin–orbit coupling against r²SCAN": {"on_each_member's_sign": {"agree": 4, "disagree": 0}, "on_each_pair's_order": {"agree": 6, "disagree": 0}, "mean_difference": -0.202, "mean_absolute_difference_as_percent_of_the_mean_size": 6.0, "mean_absolute_difference_in_changes_between_members_as_percent_of_their_mean_size": 6.7}}}, {"quantity": "the mean weak-field Hall coefficient at 295 K, for equal relaxation times, in 1e-10 m³/C", "methods_and_checks": ["Plane-wave PAW DFT, on perfect crystals at zero pressure, some of which may really be disordered, or stable only at another pressure or temperature. The main method is r²SCAN. Every method takes the main one's 0 K lattice. The transport is semiclassical, and the scattering isn't calculated: all states are assumed to have equal times. The mean is a third of the Hall tensor's trace, and is negative for electrons. Our Hall coefficients missed their lab check, which was fixed beforehand for equal paths. In 15 nonmagnetic compounds at room temperature, two of them silicides and none an aluminide, the main method's differed from the measured ones by a median 59%, with one sign wrong, and 5 of 14 elements' signs were wrong too. For equal times the compounds' differed by 57%, with no sign wrong. With the phonons' own scattering they differed by 39%, with no sign wrong, in the 14 that gave a value. Most of the measurements are of films or were read off figures, and three doubtful ones were left out. Other studies of three of our worst misses, which we looked for only afterwards, differ from those used by up to tenfold and lie nearer to ours, so these figures may overstate our errors up to twofold."], "members": [{"member": "CaRu2Ge2 (I4/mmm)", "note": "In r²SCAN its ρλ differs 2.1-fold between directions, so a polycrystal's Hall coefficient can lie far from this mean.", "r²SCAN": -5.88, "PBEsol": -5.11, "LAK": -5.5, "HSE06": -8.3, "r²SCAN with spin–orbit coupling": -5.92}, {"member": "SrRu2Ge2 (I4/mmm)", "note": "The mean Hall coefficient's sign depends on the scattering: r²SCAN's for equal paths is the opposite of that for equal times, and so may be wrong.", "r²SCAN": 0.069, "PBEsol": 0.802, "LAK": 0.305, "HSE06": -0.972, "r²SCAN with spin–orbit coupling": -0.247}, {"member": "YRu2Ge2 (I4/mmm)", "r²SCAN": 2.31, "PBEsol": 2.2, "LAK": 2.26, "HSE06": 1.81, "r²SCAN with spin–orbit coupling": 2.25}, {"member": "LaRu2Ge2 (I4/mmm)", "note": "In r²SCAN its ρλ differs 2.5-fold between directions, so a polycrystal's Hall coefficient can lie far from this mean.", "r²SCAN": 3.81, "PBEsol": 3.77, "LAK": 3.61, "HSE06": 3.44, "r²SCAN with spin–orbit coupling": 3.93}], "agreement": {"margin": 0.05, "all methods": {"on_each_member's_sign": {"agree": 3, "disagree": 1}, "on_each_pair's_order": {"agree": 6, "disagree": 0}}, "PBEsol against r²SCAN": {"on_each_member's_sign": {"agree": 4, "disagree": 0}, "on_each_pair's_order": {"agree": 6, "disagree": 0}, "mean_difference": 0.338, "mean_absolute_difference_as_percent_of_the_mean_size": 13.7, "mean_absolute_difference_in_changes_between_members_as_percent_of_their_mean_size": 10.9}, "LAK against r²SCAN": {"on_each_member's_sign": {"agree": 4, "disagree": 0}, "on_each_pair's_order": {"agree": 6, "disagree": 0}, "mean_difference": 0.0915, "mean_absolute_difference_as_percent_of_the_mean_size": 7.2, "mean_absolute_difference_in_changes_between_members_as_percent_of_their_mean_size": 6.5}, "HSE06 against r²SCAN": {"on_each_member's_sign": {"agree": 3, "disagree": 1}, "on_each_pair's_order": {"agree": 6, "disagree": 0}, "mean_difference": -1.08, "mean_absolute_difference_as_percent_of_the_mean_size": 35.9, "mean_absolute_difference_in_changes_between_members_as_percent_of_their_mean_size": 21.4}, "r²SCAN with spin–orbit coupling against r²SCAN": {"on_each_member's_sign": {"agree": 3, "disagree": 1}, "on_each_pair's_order": {"agree": 6, "disagree": 0}, "mean_difference": -0.074, "mean_absolute_difference_as_percent_of_the_mean_size": 4.4, "mean_absolute_difference_in_changes_between_members_as_percent_of_their_mean_size": 4.2}}}, {"quantity": "the transverse magnetoresistance at 295 K, in 10 T and for a path of 10 nm, in %", "methods_and_checks": ["Plane-wave PAW DFT, on perfect crystals at zero pressure, some of which may really be disordered, or stable only at another pressure or temperature. The main method is r²SCAN. Every method takes the main one's 0 K lattice. The transport is semiclassical, and the scattering isn't calculated: all states are assumed to have equal paths. It's a mean over three axes at right angles, and has no lab check."], "members": [{"member": "CaRu2Ge2 (I4/mmm)", "r²SCAN": 1.4, "PBEsol": 1.4, "LAK": 1.4, "HSE06": 1.3, "r²SCAN with spin–orbit coupling": 1.3}, {"member": "SrRu2Ge2 (I4/mmm)", "r²SCAN": 1.2, "PBEsol": 1.3, "LAK": 1.0, "HSE06": 1.0, "r²SCAN with spin–orbit coupling": 1.1}, {"member": "YRu2Ge2 (I4/mmm)", "r²SCAN": 0.38, "PBEsol": 0.69, "LAK": 0.4, "HSE06": 0.35, "r²SCAN with spin–orbit coupling": 0.36}, {"member": "LaRu2Ge2 (I4/mmm)", "r²SCAN": 0.52, "PBEsol": 0.54, "LAK": 0.53, "HSE06": 0.55, "r²SCAN with spin–orbit coupling": 0.45}], "agreement": {"margin": 0.01, "all methods": {"on_each_member's_sign": {"agree": 4, "disagree": 0}, "on_each_pair's_order": {"agree": 5, "disagree": 1}}, "PBEsol against r²SCAN": {"on_each_member's_sign": {"agree": 4, "disagree": 0}, "on_each_pair's_order": {"agree": 5, "disagree": 1}, "mean_difference": 0.108, "mean_absolute_difference_as_percent_of_the_mean_size": 12.3, "mean_absolute_difference_in_changes_between_members_as_percent_of_their_mean_size": 27.0}, "LAK against r²SCAN": {"on_each_member's_sign": {"agree": 4, "disagree": 0}, "on_each_pair's_order": {"agree": 6, "disagree": 0}, "mean_difference": -0.0425, "mean_absolute_difference_as_percent_of_the_mean_size": 6.6, "mean_absolute_difference_in_changes_between_members_as_percent_of_their_mean_size": 17.9}, "HSE06 against r²SCAN": {"on_each_member's_sign": {"agree": 4, "disagree": 0}, "on_each_pair's_order": {"agree": 6, "disagree": 0}, "mean_difference": -0.075, "mean_absolute_difference_as_percent_of_the_mean_size": 10.3, "mean_absolute_difference_in_changes_between_members_as_percent_of_their_mean_size": 20.3}, "r²SCAN with spin–orbit coupling against r²SCAN": {"on_each_member's_sign": {"agree": 4, "disagree": 0}, "on_each_pair's_order": {"agree": 6, "disagree": 0}, "mean_difference": -0.0725, "mean_absolute_difference_as_percent_of_the_mean_size": 8.3, "mean_absolute_difference_in_changes_between_members_as_percent_of_their_mean_size": 7.2}}}]}